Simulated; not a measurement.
{"formula": "LaSn3", "space_group": "P6_3/mmc", "property": "plasma frequency and Fermi velocity", "method": {"name": "r²SCAN", "program": "The DFT code and BoltzTraP2 26.3.1", "known_error": "In our tests on 28 metals, its plasma frequencies missed the measured ones by 13% in the median and were mostly too high, most of all in the magnets Fe and FeSn, at 1.7 and 2.6 times the measured."}, "notes": ["BoltzTraP2 interpolated the bands from 1275 irreducible k-points. The sums over the Fermi surface are at 300 K, without spin–orbit coupling. The plasma frequency is Drude's, unscreened. All electrons are taken to have one mean free path λ, which isn't calculated. Correlations that make electrons heavier are left out.", "The remaining notes are on the crystal's structure and ground state.", "r²SCAN puts grey tin, the reference for Sn, about 0.1 eV per atom too far below white tin, the metal (against the real difference in Mehl et al., arXiv:2010.07168). So a metal's formation energy can be about 0.1 eV too high for each Sn atom, as our fit to measured intermetallics also finds, with a wide scatter. That changes its energy above the hull only where elemental Sn is a competing phase."], "caution": "The crystal's structure or ground state is in some doubt; see the notes after the results.", "values": {"plasma_frequency_eV": 5.36, "rms_fermi_velocity_1e5_m_per_s": 7.52, "resistivity_times_mean_free_path_1e-16_ohm_m2": 13.7, "lowest_plasma_frequency_eV": 4.22, "highest_plasma_frequency_eV": 7.1, "resistivity_times_mean_free_path_along_best_axis_1e-16_ohm_m2": 8.31, "resistivity_times_mean_free_path_along_worst_axis_1e-16_ohm_m2": 20.1}, "structure": {"cell": {"a": 6.804, "c": 5.612}, "sites": [["La", "2c", "1/3", "2/3", 0.25], ["Sn", "6h", 0.8481, 0.6962, 0.25]], "relaxed_in": "r²SCAN", "starting_structure": "a calculated one from the Alexandria database"}, "ground_state": {"method": "r²SCAN", "program": "dft", "energy_above_hull_meV_per_atom": 51, "magnetic_order": "none"}, "notes_on_the_results": {"notes": ["The plasma frequency is 4.22 eV in the ab plane and 7.10 along c, with a root mean square of 5.36. On their own k-mesh, these sums have 0.55 states per eV and atom at the Fermi level.", "The resistivity times λ is 20.1 × 10⁻¹⁶ Ω m² in the ab plane and 8.31 along c, with a harmonic mean of 13.7.", "The remaining notes are on the crystal's structure and ground state.", "Another structure of this formula, a measured one (COD 5910073) in space group Pm-3m, lies 48 meV per atom below the crystal."]}, "run_times": {"this_property": ["r²SCAN single point with band energies, 2 runs (8 atoms, 252 k-points): 14 s (bands at 40 k-points) and 22 s (bands at 98 k-points) on 4 vCPUs (Intel Xeon).", "r²SCAN single point with band energies, 7 runs (8 atoms, 252 k-points): from 14 s (bands at 320 k-points) to 38 s (bands at 1,275 k-points) on 16 vCPUs (Intel Xeon), summing to 2.7 min.", "BoltzTraP2, band interpolation and Boltzmann transport, 5 runs (8 atoms, 6 bands): from 8 s (40 irreducible k-points) to 20 s (1,275 irreducible k-points) on 4 vCPUs (Intel Xeon), summing to 56 s.", "Together these used 50 vCPU-minutes."]}}